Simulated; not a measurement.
{"formula": "C3H11ClNOP", "space_group": "P-1", "property": "spin–orbit splittings at the band edges", "method": {"name": "r²SCAN with spin–orbit coupling", "program": "dft", "known_error": "In our tests on 11 semiconductors with no atom heavier than tellurium, r²SCAN's split-off energies were typically 5% under the measured ones (in Carrier and Wei, arXiv:cond-mat/0403409), while its gaps are usually too narrow, and its spin splittings have had only one test against measurement (Sakano et al., arXiv:1205.3005)."}, "notes": ["The bands, and so the gap, were made self-consistent with spin–orbit coupling, with no atom moved.", "The crystal has an inversion, which with time reversal keeps every level twofold, so no band's spins are split.", "Coordinates of k are in the reciprocal axes of the conventional cell.", "The remaining notes are on the crystal's structure and ground state.", "In a crystal of molecules, the gap in r²SCAN+rVV10 was typically 35 to 45% narrower than by G₀W₀ in our tests."], "values": {"r²SCAN_gap_without_the_coupling_eV": 5.71, "r²SCAN_gap_with_the_coupling_eV": 5.7, "valence_top_at": "near k = (0.25, 0.08, −0.42)", "conduction_bottom_at": "Γ", "valence_spin_splitting_meV": 0, "valence_spin_splitting_coefficient_α_eV_Å": 0, "conduction_spin_splitting_meV": 0, "conduction_spin_splitting_coefficient_α_eV_Å": 0}, "structure": {"cell": {"a": 5.322, "b": 7.568, "c": 8.68, "alpha": 84, "beta": 87.79, "gamma": 88.38}, "sites": [["C", "2i", 0.1569, 0.2961, 0.1062], ["C", "2i", 0.1676, 0.5372, 0.6733], ["C", "2i", 0.2629, 0.8875, 0.7387], ["H", "2i", 0.0205, 0.1081, 0.7773], ["H", "2i", 0.0237, 0.3363, 0.0156], ["H", "2i", 0.0271, 0.435, 0.6721], ["H", "2i", 0.1616, 0.1204, 0.6004], ["H", "2i", 0.2529, 0.1727, 0.0801], ["H", "2i", 0.2683, 0.5556, 0.561], ["H", "2i", 0.295, 0.3994, 0.1103], ["H", "2i", 0.3018, 0.4951, 0.763], ["H", "2i", 0.333, 0.1492, 0.7565], ["H", "2i", 0.3281, 0.8547, 0.8566], ["H", "2i", 0.4199, 0.8659, 0.6573], ["P", "2i", 0.0071, 0.7403, 0.7101], ["O", "2i", 0.1632, 0.1856, 0.4161], ["N", "2i", 0.187, 0.0778, 0.718], ["Cl", "2i", 0.3298, 0.7738, 0.1592]], "relaxed_in": "r²SCAN+rVV10", "starting_structure": "a measured one from the Crystallography Open Database"}, "ground_state": {"method": "r²SCAN+rVV10", "program": "dft", "energy_above_hull_meV_per_atom": 55, "magnetic_order": "none"}, "notes_on_the_results": {"notes": ["Without the coupling, neither edge is a threefold level that lies clear of the other bands, so no split-off energy is given."]}, "run_times": {"this_property": ["r²SCAN single point, 2 runs (36 atoms): 7 s (36 k-points) and 12 s (120 k-points) on 16 vCPUs (AMD EPYC).", "r²SCAN single point with band energies, 2 runs (36 atoms, 36 k-points): 10 s (bands at 113 k-points) and 11 s (bands at 59 k-points) on 16 vCPUs.", "r²SCAN+SOC single point with band energies (36 atoms, 36 k-points, with a search for the band edges over many further k-points): 16 s on 16 vCPUs (AMD EPYC).", "Together these used 15 vCPU-minutes."]}}